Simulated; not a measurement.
{"material": "Cd on AlAs(110)", "family": "semiconductors under one contact", "design": {"semiconductor": "AlAs", "face": "(110)", "contact": "Cd"}, "name": "Cd on AlAs(110)", "semiconductor": "AlAs", "semiconductor_face": "(110)", "contact": "Cd", "contact_structure": "hcp", "contact_space_group": "P6_3/mmc", "spin": "none, so any magnetic order is left out", "terminating_element": null, "segregated_element": null, "method": "Periodic cells of alternating semiconductor and contact, each with two interfaces and its own orientation of the contact, which takes the strain. The learned potential PET-MAD chose each cell's endings and arrangement. Our DFT code then relaxed all but the semiconductor's middle in r²SCAN (PAW, 480 eV). A barrier joins r²SCAN's Fermi level to the bulk's HSE06 band edges through the electrostatic potential in that middle, with spin–orbit coupling in the valence edge. It and the interface energy are means of the cell's two interfaces. The interface energy is against the bulk semiconductor and the strained contact, whose strain energy is the learned potential's, at the chemical potentials given, which are in the middle of any range that is left free, and against the pure element for any added atoms. That with no reservoir has each cell at the potentials that favour it least, of those that the two crystals allow. A relaxation has settled once its forces are under 0.12 eV/Å and the next step promises under 0.03 eV, or once they are under 0.35 eV/Å and two steps have gained under 0.03 eV.", "check_against_measurements": {"summary": "The calculated electron barriers were compared with 84 published values, for cleanly laid metals and a few silicides on 16 semiconductors, and their difference between two semiconductors under one contact was 0.42 eV off (root mean square), or 0.38 eV without two partly finished cases. Diamond, SiC, GaN and ZnO were then set aside, as their barriers had been 0.6 to 1.2 eV off in separate checks of changing the contact, and on the other eleven it was 0.30 eV off, against 0.58 eV for predicting none, with barriers that were 0.16 eV too low on average, and nearly 0.4 eV on ZnS, ZnTe and CdTe. The difference between two contacts on one III–V crystal was worse than predicting none, and so was that between two nitrides or other such compounds on Si or Ge. On Ge, counting a later comparison, six of the seven contacts that were calculated under 0.35 eV measure 0.49 to 0.60. The ordered alloys, InAs, GaSb, AlSb, AlP, BP, BAs, BeTe, CdSe, the polar faces of CdS, compound contacts on any of these but Si and Ge, hole barriers, interface energies and the effect of changing the face are unchecked.", "properties": {"electron barrier": {"bar": "missed, with an error in a change of 0.42 eV, against a bar of 0.40 and 1.50 for predicting no change, once two partly finished cases are counted", "least_change_taken_as_resolved": "0.45 eV"}}, "failed": {"a barrier's change between two contacts on one III–V crystal": "an error in a change of 0.22 eV, against a bar of 0.40 and 0.17 for predicting no change", "a barrier's change between two nitrides or other such compounds on Si or Ge": "an error in a change of 0.36 eV, against a bar of 0.40 and 0.26 for predicting no change"}}, "notes": ["arsenic's chemical potential is against its layers as r²SCAN relaxed them, which lie much further apart than in grey arsenic", "every interface is clean and at 0 K; the search lets the outer 3 to 4 Å of each crystal mix, which for a reactive metal can take up most or all of the contact, as that may be only 11 Å thick", "the search is short and can miss the lowest arrangement, and the barriers have no image lowering or band bending", "the k-mesh is shifted to leave out the zone's centre, so states at a band's very edge aren't sampled; a negative barrier means that the Fermi level lies in the band, and its size is rough", "VASP supplied the band edges' small steps from the k-mesh to the true extrema, and the spin–orbit shift"], "caution": "Some of these results are doubtful; see the notes after them.", "electron_barrier_eV": 1.15, "hole_barrier_eV": 0.84, "hse06_band_gap_eV": 1.99, "interface_energy_J_per_m2": 0.79, "interface_energy_with_no_reservoir_J_per_m2": 0.9, "values_are": "means over the cells", "cells_without_a_result": 0, "barrier_standard_error_eV": 0.1, "barrier_standard_error_is": "from these cells' scatter", "chemical_potentials_against_the_elements_eV": {"Al": -0.63, "As": -0.63, "Cd": 0.0}, "cells": [{"contact_face": "(10-10)", "contact_strains_percent": [1.5, -1.8], "area_angstrom2": 68.4, "formula": "Al39As42Cd42", "electron_barrier_eV": 1.28, "hole_barrier_eV": 0.71, "interface_energy_J_per_m2": 0.7, "rough_electron_barriers_at_the_semiconductors_upper_and_lower_faces_from_the_field_in_its_middle_eV": [1.52, 1.05], "k_mesh": [6, 2, 1], "largest_force_eV_per_angstrom": 0.057, "relaxation_settled": true, "thickest_mixed_layer_angstrom": 0.3, "contact_atoms": 42, "contact_atoms_over_3.6_angstrom_from_the_semiconductors": 25, "structure_from_the_learned_potential": {"lattice_angstrom": [[0.0, 5.676, 0.0], [-12.041, 0.0, 0.0], [4.263, -0.039, 41.184]], "species": ["Cd", "Cd", "Cd", "Cd", "Cd", "Cd", "Cd", "Cd", "Cd", "Cd", "Cd", "Al", "Al", "Al", "As", "As", "As", "As", "As", "As", "Al", "Al", "Al", "Al", "Al", "Al", "As", "As", "As", "Al", "As", "Al", "As", "Al", "As", "Al", "As", "Al", "As", "Al", "As", "Al", "As", "Al", "As", "Al", "As", "Al", "As", "Al", "As", "Al", "As", "Al", "As", "Al", "As", "Al", "As", "Al", "As", "Al", "As", "Al", "As", "Al", "As", "Al", "As", "Al", "As", "As", "As", "As", "Al", "Al", "Al", "Al", "Al", "Al", "As", "As", "As", "As", "As", "As", "Al", "Al", "Al", "Cd", "Cd", "Cd", "As", "As", "As", "Cd", "Cd", "Cd", "Cd", "Cd", "Cd", "Cd", "Cd", "Cd", "Cd", "Cd", "Cd", "Cd", "Cd", "Cd", "Cd", "Cd", "Cd", "Cd", "Cd", "Cd", "Cd", "Cd", "Cd", "Cd", "Cd", "Cd", "Cd"], "cartesian_positions_angstrom": [[-11.693, 5.889, -16.534], [-5.809, 5.157, -16.417], [-2.574, 5.248, -16.439], [-8.782, 5.186, -16.32], [-5.693, 2.526, -14.84], [-2.692, 2.453, -14.879], [-11.896, 3.492, -14.867], [-9.829, 1.506, -14.509], [-4.147, 5.655, -14.083], [-7.267, 0.408, -13.85], [-0.841, 0.562, -13.782], [-10.006, 2.923, -12.172], [-6.059, 2.793, -12.068], [-1.962, 2.811, -12.085], [-7.984, 4.31, -12.048], [-0.017, 4.339, -12.03], [-4.011, 4.19, -11.955], [-10.021, 1.47, -10.119], [-6.018, 1.381, -10.053], [-2.009, 1.407, -10.052], [-8.039, 5.668, -10.022], [-12.02, 5.717, -9.997], [-4.008, 5.652, -9.989], [-10.027, 2.83, -8.044], [-6.026, 2.827, -8.039], [-2.001, 2.838, -8.03], [-8.03, 4.254, -8.022], [-12.03, 4.255, -8.029], [-4.013, 4.238, -8.003], [0.0, 0.0, -6.021], [-2.007, 1.419, -6.021], [-8.028, 0.0, -6.021], [-10.034, 1.419, -6.021], [-4.014, 0.0, -6.021], [-6.021, 1.419, -6.021], [-10.034, 2.838, -4.014], [0.0, 4.257, -4.014], [-6.021, 2.838, -4.014], [-8.028, 4.257, -4.014], [-2.007, 2.838, -4.014], [-4.014, 4.257, -4.014], [-8.028, 0.0, -2.007], [-10.034, 1.419, -2.007], [-4.014, 0.0, -2.007], [-6.021, 1.419, -2.007], [0.0, 0.0, -2.007], [-2.007, 1.419, -2.007], [-6.021, 2.838, 0.0], [-8.028, 4.257, 0.0], [-2.007, 2.838, 0.0], [-4.014, 4.257, 0.0], [-10.034, 2.838, 0.0], [-12.041, 4.257, 0.0], [-4.014, 0.0, 2.007], [-6.021, 1.419, 2.007], [0.0, 0.0, 2.007], [-2.007, 1.419, 2.007], [-8.028, 0.0, 2.007], [-10.034, 1.419, 2.007], [-2.007, 2.838, 4.014], [-4.014, 4.257, 4.014], [-10.034, 2.838, 4.014], [0.0, 4.257, 4.014], [-6.021, 2.838, 4.014], [-8.028, 4.257, 4.014], [0.0, 0.0, 6.021], [-2.007, 1.419, 6.021], [-8.028, 0.0, 6.021], [-10.034, 1.419, 6.021], [-4.014, 0.0, 6.021], [-6.021, 1.419, 6.021], [-12.044, 4.254, 8.013], [-8.03, 4.258, 8.024], [-4.015, 4.258, 8.026], [-6.023, 2.841, 8.036], [-2.009, 2.835, 8.04], [-10.038, 2.835, 8.039], [-4.019, 5.69, 10.029], [-8.032, 5.689, 10.027], [-12.047, 5.655, 10.03], [-10.042, 1.41, 10.049], [-2.01, 1.41, 10.05], [-6.026, 1.425, 10.052], [-12.047, 4.185, 11.986], [-4.027, 4.292, 12.028], [-8.027, 4.29, 12.025], [-6.026, 2.916, 12.011], [-10.002, 2.86, 12.041], [-2.052, 2.862, 12.043], [-12.046, 0.204, 13.899], [-4.132, 5.683, 14.222], [-7.919, 5.682, 14.217], [-9.948, 1.698, 14.206], [-2.101, 1.7, 14.207], [-6.024, 1.938, 14.289], [-7.712, 3.106, 15.994], [-4.352, 3.105, 16.014], [-1.436, 3.262, 16.173], [-10.631, 3.24, 16.185], [-6.032, 5.581, 16.852], [-3.029, 5.642, 17.011], [-9.031, 5.626, 17.012], [-12.046, 5.698, 16.993], [-12.077, 2.449, 18.694], [-3.07, 2.523, 18.671], [-6.024, 2.616, 18.568], [-8.994, 2.521, 18.648], [-1.51, 5.293, 19.591], [-4.519, 5.363, 19.572], [-7.503, 5.445, 19.561], [-10.55, 5.264, 19.584], [-1.558, 2.572, 21.263], [-4.521, 2.511, 21.269], [-7.483, 2.588, 21.203], [-10.554, 2.452, 21.183], [-3.0, 5.497, 22.2], [-5.979, 5.399, 22.123], [-9.011, 5.363, 22.126], [-12.038, 5.36, 22.216], [-3.105, 2.507, 23.95], [-6.018, 2.74, 23.842], [-9.05, 2.588, 23.696], [-12.065, 2.441, 23.773]]}, "structure_relaxed_in_r2scan": {"lattice_angstrom": [[0.0, 5.676, 0.0], [-12.041, 0.0, 0.0], [4.225, 0.026, 41.484]], "species": ["Cd", "Cd", "Cd", "Cd", "Cd", "Cd", "Cd", "Cd", "Cd", "Cd", "Cd", "Al", "Al", "Al", "As", "As", "As", "As", "As", "As", "Al", "Al", "Al", "Al", "Al", "Al", "As", "As", "As", "Al", "As", "Al", "As", "Al", "As", "Al", "As", "Al", "As", "Al", "As", "Al", "As", "Al", "As", "Al", "As", "Al", "As", "Al", "As", "Al", "As", "Al", "As", "Al", "As", "Al", "As", "Al", "As", "Al", "As", "Al", "As", "Al", "As", "Al", "As", "Al", "As", "As", "As", "As", "Al", "Al", "Al", "Al", "Al", "Al", "As", "As", "As", "As", "As", "As", "Al", "Al", "Al", "Cd", "Cd", "Cd", "As", "As", "As", "Cd", "Cd", "Cd", "Cd", "Cd", "Cd", "Cd", "Cd", "Cd", "Cd", "Cd", "Cd", "Cd", "Cd", "Cd", "Cd", "Cd", "Cd", "Cd", "Cd", "Cd", "Cd", "Cd", "Cd", "Cd", "Cd", "Cd", "Cd"], "cartesian_positions_angstrom": [[-11.613, 5.708, -16.562], [-5.782, 5.142, -16.469], [-2.519, 5.156, -16.419], [-8.733, 5.252, -16.526], [-5.762, 2.482, -14.762], [-2.743, 2.42, -14.836], [-11.927, 3.262, -14.918], [-9.671, 1.542, -14.562], [-4.159, 5.644, -14.088], [-7.249, 0.156, -13.98], [-0.848, 0.462, -13.865], [-10.034, 2.935, -12.196], [-6.07, 2.832, -12.009], [-1.983, 2.863, -12.016], [-8.011, 4.3, -11.996], [-0.038, 4.354, -12.017], [-4.03, 4.201, -11.926], [-10.04, 1.493, -10.128], [-6.028, 1.382, -10.035], [-2.009, 1.406, -10.037], [-8.062, 5.692, -10.01], [-12.019, 5.718, -9.989], [-4.013, 5.661, -9.98], [-10.034, 2.838, -8.046], [-6.032, 2.837, -8.035], [-2.003, 2.846, -8.027], [-8.039, 4.262, -8.02], [-12.033, 4.262, -8.022], [-4.017, 4.242, -7.998], [0.0, 0.0, -6.021], [-2.007, 1.419, -6.021], [-8.028, 0.0, -6.021], [-10.034, 1.419, -6.021], [-4.014, 0.0, -6.021], [-6.021, 1.419, -6.021], [-10.034, 2.838, -4.014], [0.0, 4.257, -4.014], [-6.021, 2.838, -4.014], [-8.028, 4.257, -4.014], [-2.007, 2.838, -4.014], [-4.014, 4.257, -4.014], [-8.028, 0.0, -2.007], [-10.034, 1.419, -2.007], [-4.014, 0.0, -2.007], [-6.021, 1.419, -2.007], [0.0, 0.0, -2.007], [-2.007, 1.419, -2.007], [-6.021, 2.838, 0.0], [-8.028, 4.257, 0.0], [-2.007, 2.838, 0.0], [-4.014, 4.257, 0.0], [-10.034, 2.838, 0.0], [-12.041, 4.257, 0.0], [-4.014, 0.0, 2.007], [-6.021, 1.419, 2.007], [0.0, 0.0, 2.007], [-2.007, 1.419, 2.007], [-8.028, 0.0, 2.007], [-10.034, 1.419, 2.007], [-2.007, 2.838, 4.014], [-4.014, 4.257, 4.014], [-10.034, 2.838, 4.014], [0.0, 4.257, 4.014], [-6.021, 2.838, 4.014], [-8.028, 4.257, 4.014], [0.0, 0.0, 6.021], [-2.007, 1.419, 6.021], [-8.028, 0.0, 6.021], [-10.034, 1.419, 6.021], [-4.014, 0.0, 6.021], [-6.021, 1.419, 6.021], [-12.04, 4.256, 8.007], [-8.028, 4.255, 8.015], [-4.012, 4.255, 8.014], [-6.02, 2.846, 8.025], [-2.004, 2.84, 8.029], [-10.036, 2.839, 8.03], [-4.012, 5.7, 10.001], [-8.026, 5.699, 10.003], [-12.04, 5.671, 10.012], [-10.033, 1.413, 10.029], [-2.005, 1.413, 10.027], [-6.02, 1.423, 10.025], [-12.038, 4.168, 11.931], [-4.018, 4.275, 11.97], [-8.015, 4.278, 11.978], [-6.017, 2.912, 11.978], [-9.995, 2.859, 12.02], [-2.04, 2.854, 12.022], [-12.032, 0.118, 13.895], [-4.1, 5.659, 14.162], [-7.931, 5.667, 14.17], [-9.959, 1.672, 14.158], [-2.064, 1.658, 14.155], [-6.01, 1.888, 14.218], [-7.778, 3.025, 15.839], [-4.311, 3.061, 15.885], [-1.435, 3.23, 16.148], [-10.667, 3.178, 16.182], [-6.037, 5.487, 16.803], [-3.039, 5.582, 16.972], [-9.012, 5.516, 17.005], [-12.04, 5.684, 16.943], [-12.08, 2.443, 18.756], [-3.089, 2.553, 18.654], [-6.042, 2.633, 18.555], [-8.992, 2.531, 18.659], [-1.508, 5.357, 19.656], [-4.529, 5.484, 19.596], [-7.517, 5.51, 19.634], [-10.553, 5.393, 19.685], [-1.575, 2.589, 21.355], [-4.52, 2.528, 21.397], [-7.51, 2.598, 21.356], [-10.567, 2.567, 21.319], [-2.984, 5.493, 22.321], [-5.996, 5.334, 22.206], [-9.009, 5.378, 22.337], [-12.02, 5.398, 22.488], [-3.108, 2.532, 24.203], [-6.028, 2.708, 24.049], [-9.098, 2.489, 23.93], [-12.118, 2.5, 24.041]]}}, {"contact_face": "(0001)", "contact_strains_percent": [4.2, -4.3], "area_angstrom2": 91.1, "formula": "Al50As52Cd63", "electron_barrier_eV": 1.2, "hole_barrier_eV": 0.79, "interface_energy_J_per_m2": 0.85, "rough_electron_barriers_at_the_semiconductors_upper_and_lower_faces_from_the_field_in_its_middle_eV": [1.09, 1.32], "k_mesh": [6, 2, 1], "largest_force_eV_per_angstrom": 0.041, "relaxation_settled": true, "thickest_mixed_layer_angstrom": 0.0, "contact_atoms": 63, "contact_atoms_over_3.6_angstrom_from_the_semiconductors": 47, "structure_from_the_learned_potential": {"lattice_angstrom": [[0.0, 5.676, 0.0], [-16.055, 0.0, 0.0], [2.379, -0.535, 41.705]], "species": ["Cd", "Cd", "Cd", "Cd", "Cd", "Cd", "Cd", "Cd", "Cd", "Cd", "Cd", "Cd", "Cd", "Cd", "Cd", "Cd", "Cd", "Cd", "Cd", "As", "As", "Al", "As", "Al", "As", "Al", "As", "As", "As", "As", "Al", "Al", "Al", "Al", "Al", "Al", "Al", "Al", "As", "As", "As", "As", "Al", "As", "Al", "As", "Al", "As", "Al", "As", "Al", "As", "Al", "As", "Al", "As", "Al", "As", "Al", "As", "Al", "As", "Al", "As", "Al", "As", "Al", "As", "Al", "As", "Al", "As", "Al", "As", "Al", "As", "Al", "As", "Al", "As", "Al", "As", "Al", "As", "Al", "As", "Al", "As", "Al", "As", "Al", "As", "Al", "As", "Al", "As", "Al", "As", "As", "As", "As", "As", "Al", "Al", "Al", "Al", "Al", "Al", "Al", "Al", "As", "As", "As", "As", "As", "Al", "As", "As", "As", "Al", "Al", "Cd", "Cd", "Cd", "Cd", "Cd", "Cd", "Cd", "Cd", "Cd", "Cd", "Cd", "Cd", "Cd", "Cd", "Cd", "Cd", "Cd", "Cd", "Cd", "Cd", "Cd", "Cd", "Cd", "Cd", "Cd", "Cd", "Cd", "Cd", "Cd", "Cd", "Cd", "Cd", "Cd", "Cd", "Cd", "Cd", "Cd", "Cd", "Cd", "Cd", "Cd", "Cd", "Cd", "Cd"], "cartesian_positions_angstrom": [[-7.359, 2.573, -17.043], [-12.49, 2.566, -16.83], [-4.454, 0.99, -16.81], [-15.54, 1.029, -16.729], [-1.957, 5.1, -16.579], [-9.917, 1.098, -16.447], [-15.302, 3.855, -16.303], [-9.918, 3.959, -16.326], [-4.625, 3.835, -16.356], [-12.685, 5.332, -16.147], [-7.246, 5.333, -16.193], [-2.002, 2.505, -15.388], [-13.98, 1.743, -14.412], [-6.045, 1.849, -14.514], [-0.504, 0.566, -13.825], [-3.551, 0.592, -13.807], [-11.376, 0.913, -13.631], [-8.539, 0.882, -13.604], [-2.0, 2.794, -12.186], [-15.962, 4.365, -12.142], [-4.094, 4.356, -12.144], [-13.953, 2.997, -12.037], [-11.952, 4.388, -12.133], [-6.097, 2.976, -12.05], [-8.098, 4.363, -12.111], [-10.033, 2.884, -11.959], [-14.039, 1.457, -10.087], [-6.02, 1.448, -10.091], [-2.005, 1.341, -10.023], [-10.029, 1.441, -9.976], [-16.044, 5.657, -10.052], [-4.017, 5.648, -10.053], [-12.031, 5.692, -10.039], [-8.029, 5.688, -10.032], [-2.005, 2.818, -8.06], [-14.045, 2.835, -8.038], [-6.018, 2.832, -8.041], [-10.034, 2.877, -7.995], [-16.044, 4.249, -8.032], [-4.02, 4.247, -8.031], [-12.05, 4.273, -8.029], [-8.014, 4.269, -8.025], [-12.041, 0.0, -6.021], [-14.048, 1.419, -6.021], [-8.028, 0.0, -6.021], [-10.034, 1.419, -6.021], [-4.014, 0.0, -6.021], [-6.021, 1.419, -6.021], [0.0, 0.0, -6.021], [-2.007, 1.419, -6.021], [-10.034, 2.838, -4.014], [-12.041, 4.257, -4.014], [-6.021, 2.838, -4.014], [-8.028, 4.257, -4.014], [-2.007, 2.838, -4.014], [-4.014, 4.257, -4.014], [-14.048, 2.838, -4.014], [0.0, 4.257, -4.014], [-8.028, 0.0, -2.007], [-10.034, 1.419, -2.007], [-4.014, 0.0, -2.007], [-6.021, 1.419, -2.007], [0.0, 0.0, -2.007], [-2.007, 1.419, -2.007], [-12.041, 0.0, -2.007], [-14.048, 1.419, -2.007], [-6.021, 2.838, 0.0], [-8.028, 4.257, 0.0], [-2.007, 2.838, 0.0], [-4.014, 4.257, 0.0], [-14.048, 2.838, 0.0], [0.0, 4.257, 0.0], [-10.034, 2.838, 0.0], [-12.041, 4.257, 0.0], [-4.014, 0.0, 2.007], [-6.021, 1.419, 2.007], [0.0, 0.0, 2.007], [-2.007, 1.419, 2.007], [-12.041, 0.0, 2.007], [-14.048, 1.419, 2.007], [-8.028, 0.0, 2.007], [-10.034, 1.419, 2.007], [-2.007, 2.838, 4.014], [-4.014, 4.257, 4.014], [-14.048, 2.838, 4.014], [0.0, 4.257, 4.014], [-10.034, 2.838, 4.014], [-12.041, 4.257, 4.014], [-6.021, 2.838, 4.014], [-8.028, 4.257, 4.014], [0.0, 0.0, 6.021], [-2.007, 1.419, 6.021], [-12.041, 0.0, 6.021], [-14.048, 1.419, 6.021], [-8.028, 0.0, 6.021], [-10.034, 1.419, 6.021], [-4.014, 0.0, 6.021], [-6.021, 1.419, 6.021], [-8.032, 4.235, 8.016], [-12.052, 4.261, 8.026], [-0.007, 4.256, 8.028], [-4.0, 4.248, 8.03], [-10.047, 2.842, 8.023], [-2.001, 2.83, 8.036], [-14.06, 2.835, 8.042], [-6.012, 2.83, 8.037], [-8.02, 5.673, 9.992], [-12.053, 5.697, 10.012], [-3.997, 5.676, 10.024], [-0.024, 5.651, 10.043], [-6.008, 1.369, 10.01], [-10.028, 1.431, 10.048], [-14.076, 1.407, 10.075], [-1.998, 1.45, 10.094], [-12.127, 4.239, 11.984], [-10.042, 2.953, 11.99], [-16.057, 4.276, 12.101], [-8.136, 4.485, 12.118], [-3.957, 4.319, 12.102], [-14.112, 2.78, 12.124], [-1.99, 2.828, 12.195], [-6.18, 2.647, 12.238], [-2.877, 0.556, 13.568], [-8.451, 0.918, 13.739], [-15.618, 0.524, 13.835], [-11.476, 5.646, 14.077], [-5.741, 5.052, 14.081], [-13.469, 2.107, 14.742], [-10.504, 2.633, 14.758], [-6.154, 2.138, 15.089], [-1.595, 2.252, 15.338], [-1.568, 4.997, 16.285], [-9.665, 4.914, 16.392], [-12.566, 4.28, 16.616], [-4.146, 0.599, 16.594], [-4.026, 3.41, 16.685], [-14.936, 0.482, 16.833], [-15.331, 3.309, 16.76], [-6.862, 4.637, 16.702], [-8.54, 1.963, 16.862], [-11.796, 1.385, 17.147], [-7.738, 0.483, 19.393], [-7.763, 3.341, 19.443], [-10.373, 1.898, 19.675], [-13.151, 0.387, 19.694], [-10.453, 4.739, 19.44], [-13.108, 3.232, 19.496], [-15.808, 1.876, 19.461], [-2.392, 0.487, 19.29], [-15.841, 4.719, 19.467], [-2.391, 3.323, 19.528], [-5.057, 1.916, 19.284], [-5.081, 4.765, 19.29], [-5.749, 0.452, 22.212], [-5.767, 3.325, 22.045], [-8.381, 1.895, 22.276], [-11.077, 0.482, 22.436], [-8.425, 4.734, 22.502], [-11.119, 3.356, 22.286], [-13.789, 1.902, 22.36], [-0.362, 0.45, 22.373], [-13.788, 4.705, 22.458], [-0.394, 3.279, 22.326], [-3.026, 1.854, 22.226], [-3.113, 4.687, 22.349]]}, "structure_relaxed_in_r2scan": {"lattice_angstrom": [[0.0, 5.676, 0.0], [-16.055, 0.0, 0.0], [2.437, -0.025, 42.449]], "species": ["Cd", "Cd", "Cd", "Cd", "Cd", "Cd", "Cd", "Cd", "Cd", "Cd", "Cd", "Cd", "Cd", "Cd", "Cd", "Cd", "Cd", "Cd", "Cd", "As", "As", "Al", "As", "Al", "As", "Al", "As", "As", "As", "As", "Al", "Al", "Al", "Al", "Al", "Al", "Al", "Al", "As", "As", "As", "As", "Al", "As", "Al", "As", "Al", "As", "Al", "As", "Al", "As", "Al", "As", "Al", "As", "Al", "As", "Al", "As", "Al", "As", "Al", "As", "Al", "As", "Al", "As", "Al", "As", "Al", "As", "Al", "As", "Al", "As", "Al", "As", "Al", "As", "Al", "As", "Al", "As", "Al", "As", "Al", "As", "Al", "As", "Al", "As", "Al", "As", "Al", "As", "Al", "As", "As", "As", "As", "As", "Al", "Al", "Al", "Al", "Al", "Al", "Al", "Al", "As", "As", "As", "As", "As", "Al", "As", "As", "As", "Al", "Al", "Cd", "Cd", "Cd", "Cd", "Cd", "Cd", "Cd", "Cd", "Cd", "Cd", "Cd", "Cd", "Cd", "Cd", "Cd", "Cd", "Cd", "Cd", "Cd", "Cd", "Cd", "Cd", "Cd", "Cd", "Cd", "Cd", "Cd", "Cd", "Cd", "Cd", "Cd", "Cd", "Cd", "Cd", "Cd", "Cd", "Cd", "Cd", "Cd", "Cd", "Cd", "Cd", "Cd", "Cd"], "cartesian_positions_angstrom": [[-7.359, 2.402, -17.053], [-12.596, 2.343, -16.962], [-4.53, 0.952, -16.852], [-15.417, 0.905, -16.826], [-1.972, 5.118, -16.534], [-9.965, 0.951, -16.432], [-15.322, 3.752, -16.246], [-9.978, 3.815, -16.728], [-4.639, 3.799, -16.175], [-12.603, 5.087, -15.871], [-7.326, 5.181, -16.085], [-2.005, 2.373, -15.616], [-13.957, 1.707, -14.398], [-6.036, 1.73, -14.43], [-0.498, 0.684, -13.778], [-3.47, 0.763, -13.65], [-11.364, 0.93, -13.614], [-8.553, 0.897, -13.576], [-1.988, 2.875, -12.119], [-15.951, 4.417, -12.139], [-4.115, 4.391, -12.153], [-13.977, 2.993, -12.051], [-11.964, 4.387, -12.13], [-6.093, 2.969, -12.033], [-8.099, 4.356, -12.098], [-10.039, 2.897, -11.936], [-14.04, 1.48, -10.074], [-6.028, 1.462, -10.063], [-2.011, 1.347, -9.988], [-10.035, 1.445, -9.962], [-16.037, 5.683, -10.042], [-4.034, 5.664, -10.049], [-12.039, 5.704, -10.04], [-8.034, 5.693, -10.026], [-2.007, 2.831, -8.047], [-14.045, 2.844, -8.029], [-6.023, 2.841, -8.027], [-10.037, 2.88, -7.992], [-16.045, 4.254, -8.033], [-4.023, 4.251, -8.032], [-12.051, 4.279, -8.032], [-8.019, 4.272, -8.022], [-12.041, 0.0, -6.021], [-14.048, 1.419, -6.021], [-8.028, 0.0, -6.021], [-10.034, 1.419, -6.021], [-4.014, 0.0, -6.021], [-6.021, 1.419, -6.021], [0.0, 0.0, -6.021], [-2.007, 1.419, -6.021], [-10.034, 2.838, -4.014], [-12.041, 4.257, -4.014], [-6.021, 2.838, -4.014], [-8.028, 4.257, -4.014], [-2.007, 2.838, -4.014], [-4.014, 4.257, -4.014], [-14.048, 2.838, -4.014], [0.0, 4.257, -4.014], [-8.028, 0.0, -2.007], [-10.034, 1.419, -2.007], [-4.014, 0.0, -2.007], [-6.021, 1.419, -2.007], [0.0, 0.0, -2.007], [-2.007, 1.419, -2.007], [-12.041, 0.0, -2.007], [-14.048, 1.419, -2.007], [-6.021, 2.838, 0.0], [-8.028, 4.257, 0.0], [-2.007, 2.838, 0.0], [-4.014, 4.257, 0.0], [-14.048, 2.838, 0.0], [0.0, 4.257, 0.0], [-10.034, 2.838, 0.0], [-12.041, 4.257, 0.0], [-4.014, 0.0, 2.007], [-6.021, 1.419, 2.007], [0.0, 0.0, 2.007], [-2.007, 1.419, 2.007], [-12.041, 0.0, 2.007], [-14.048, 1.419, 2.007], [-8.028, 0.0, 2.007], [-10.034, 1.419, 2.007], [-2.007, 2.838, 4.014], [-4.014, 4.257, 4.014], [-14.048, 2.838, 4.014], [0.0, 4.257, 4.014], [-10.034, 2.838, 4.014], [-12.041, 4.257, 4.014], [-6.021, 2.838, 4.014], [-8.028, 4.257, 4.014], [0.0, 0.0, 6.021], [-2.007, 1.419, 6.021], [-12.041, 0.0, 6.021], [-14.048, 1.419, 6.021], [-8.028, 0.0, 6.021], [-10.034, 1.419, 6.021], [-4.014, 0.0, 6.021], [-6.021, 1.419, 6.021], [-8.031, 4.229, 7.995], [-12.049, 4.255, 8.006], [0.0, 4.255, 8.019], [-3.992, 4.241, 8.009], [-10.044, 2.846, 8.011], [-1.992, 2.834, 8.022], [-14.056, 2.835, 8.033], [-6.008, 2.842, 8.016], [-8.009, 5.671, 9.959], [-12.032, 5.701, 9.98], [-3.992, 5.674, 9.987], [-0.015, 5.646, 10.032], [-6.002, 1.358, 9.947], [-10.01, 1.424, 10.014], [-14.066, 1.393, 10.042], [-1.992, 1.443, 10.056], [-12.077, 4.215, 11.908], [-10.015, 2.916, 11.97], [-16.039, 4.26, 12.067], [-8.119, 4.448, 12.052], [-3.94, 4.343, 12.045], [-14.073, 2.806, 12.046], [-2.001, 2.862, 12.109], [-6.13, 2.588, 12.202], [-2.963, 0.635, 13.505], [-8.54, 0.838, 13.696], [-15.86, 0.385, 13.99], [-11.485, 5.529, 14.083], [-5.879, 4.965, 13.943], [-13.492, 1.966, 14.576], [-10.547, 2.543, 14.765], [-6.048, 2.032, 14.997], [-1.712, 2.232, 15.402], [-1.505, 4.991, 16.347], [-9.576, 4.878, 16.414], [-12.425, 4.009, 16.626], [-4.118, 0.542, 16.611], [-4.062, 3.367, 16.809], [-14.656, 0.371, 16.828], [-15.29, 3.209, 16.564], [-6.761, 4.643, 16.696], [-8.42, 1.957, 16.771], [-11.706, 1.156, 17.364], [-7.736, 0.498, 19.494], [-7.759, 3.345, 19.388], [-10.343, 1.864, 20.144], [-13.222, 0.27, 20.057], [-10.503, 4.715, 19.364], [-13.128, 3.145, 19.49], [-15.81, 1.796, 19.925], [-2.366, 0.462, 19.2], [-15.864, 4.648, 19.164], [-2.378, 3.292, 19.808], [-5.014, 1.883, 19.88], [-5.085, 4.745, 19.344], [-5.772, 0.574, 22.933], [-5.825, 3.45, 22.437], [-8.408, 2.049, 23.087], [-11.108, 0.666, 23.088], [-8.482, 4.893, 22.37], [-11.227, 3.562, 22.451], [-13.821, 2.043, 22.546], [-0.395, 0.641, 23.095], [-13.825, 4.847, 23.302], [-0.415, 3.511, 22.462], [-3.087, 2.044, 22.937], [-3.137, 4.884, 22.476]]}}, {"contact_face": "(10-10)", "contact_strains_percent": [4.2, -4.3], "area_angstrom2": 68.4, "formula": "Al39As39Cd38", "electron_barrier_eV": 0.96, "hole_barrier_eV": 1.03, "interface_energy_J_per_m2": 0.82, "k_mesh": [6, 2, 1], "largest_force_eV_per_angstrom": 0.054, "relaxation_settled": true, "thickest_mixed_layer_angstrom": 0.0, "contact_atoms": 38, "contact_atoms_over_3.6_angstrom_from_the_semiconductors": 24, "structure_from_the_learned_potential": {"lattice_angstrom": [[0.0, 5.676, 0.0], [-12.041, 0.0, 0.0], [4.92, -1.422, 39.022]], "species": ["Cd", "Cd", "Cd", "Cd", "Cd", "Cd", "Cd", "Cd", "Cd", "Cd", "Cd", "Al", "Al", "Al", "As", "As", "As", "As", "As", "As", "Al", "Al", "Al", "Al", "Al", "Al", "As", "As", "As", "Al", "As", "Al", "As", "Al", "As", "Al", "As", "Al", "As", "Al", "As", "Al", "As", "Al", "As", "Al", "As", "Al", "As", "Al", "As", "Al", "As", "Al", "As", "Al", "As", "Al", "As", "Al", "As", "Al", "As", "Al", "As", "Al", "As", "Al", "As", "Al", "As", "As", "As", "As", "Al", "Al", "Al", "Al", "Al", "Al", "As", "As", "As", "As", "As", "As", "Al", "Al", "Al", "Cd", "Cd", "Cd", "Cd", "Cd", "Cd", "Cd", "Cd", "Cd", "Cd", "Cd", "Cd", "Cd", "Cd", "Cd", "Cd", "Cd", "Cd", "Cd", "Cd", "Cd", "Cd", "Cd", "Cd", "Cd", "Cd", "Cd"], "cartesian_positions_angstrom": [[-4.584, 1.727, -16.709], [-11.573, 1.583, -16.521], [-10.892, 4.442, -16.251], [-5.292, 4.594, -16.47], [-2.468, 4.445, -14.821], [-6.555, 2.394, -14.743], [-9.456, 2.296, -14.679], [-2.008, 1.627, -14.646], [-8.009, 5.277, -14.445], [-11.452, 0.515, -13.762], [-4.696, 0.573, -13.76], [-1.99, 2.92, -12.179], [-10.052, 2.803, -12.025], [-5.988, 2.796, -12.032], [-8.016, 4.225, -12.026], [-11.995, 4.306, -12.034], [-4.052, 4.309, -12.038], [-2.0, 1.46, -10.133], [-10.037, 1.393, -10.024], [-6.012, 1.396, -10.025], [-8.024, 5.668, -10.026], [-0.014, 5.674, -10.013], [-3.99, 5.688, -10.014], [-2.004, 2.823, -8.05], [-10.035, 2.841, -8.024], [-6.015, 2.843, -8.023], [-8.025, 4.253, -8.026], [-3.998, 4.256, -8.027], [-0.009, 4.254, -8.02], [0.0, 0.0, -6.021], [-2.007, 1.419, -6.021], [-8.028, 0.0, -6.021], [-10.034, 1.419, -6.021], [-4.014, 0.0, -6.021], [-6.021, 1.419, -6.021], [-10.034, 2.838, -4.014], [0.0, 4.257, -4.014], [-6.021, 2.838, -4.014], [-8.028, 4.257, -4.014], [-2.007, 2.838, -4.014], [-4.014, 4.257, -4.014], [-8.028, 0.0, -2.007], [-10.034, 1.419, -2.007], [-4.014, 0.0, -2.007], [-6.021, 1.419, -2.007], [0.0, 0.0, -2.007], [-2.007, 1.419, -2.007], [-6.021, 2.838, 0.0], [-8.028, 4.257, 0.0], [-2.007, 2.838, 0.0], [-4.014, 4.257, 0.0], [-10.034, 2.838, 0.0], [-12.041, 4.257, 0.0], [-4.014, 0.0, 2.007], [-6.021, 1.419, 2.007], [0.0, 0.0, 2.007], [-2.007, 1.419, 2.007], [-8.028, 0.0, 2.007], [-10.034, 1.419, 2.007], [-2.007, 2.838, 4.014], [-4.014, 4.257, 4.014], [-10.034, 2.838, 4.014], [0.0, 4.257, 4.014], [-6.021, 2.838, 4.014], [-8.028, 4.257, 4.014], [0.0, 0.0, 6.021], [-2.007, 1.419, 6.021], [-8.028, 0.0, 6.021], [-10.034, 1.419, 6.021], [-4.014, 0.0, 6.021], [-6.021, 1.419, 6.021], [-4.029, 4.255, 8.026], [-8.019, 4.252, 8.019], [-12.044, 4.251, 8.025], [-2.013, 2.842, 8.024], [-10.035, 2.84, 8.024], [-6.024, 2.823, 8.05], [-4.042, 5.688, 10.014], [-8.016, 5.67, 10.013], [-12.05, 5.665, 10.025], [-2.018, 1.396, 10.028], [-10.035, 1.387, 10.022], [-6.031, 1.458, 10.13], [-3.979, 4.308, 12.039], [-8.072, 4.3, 12.035], [-0.011, 4.22, 12.025], [-2.039, 2.794, 12.04], [-10.016, 2.802, 12.017], [-6.04, 2.912, 12.179], [-3.33, 0.607, 13.732], [-8.635, 0.493, 13.768], [-12.088, 5.286, 14.433], [-6.033, 1.612, 14.633], [-10.624, 2.293, 14.66], [-1.478, 2.407, 14.77], [-5.468, 4.424, 14.831], [-2.719, 4.624, 16.463], [-9.178, 4.411, 16.258], [-8.504, 1.539, 16.51], [-3.465, 1.783, 16.717], [-12.08, 0.503, 17.128], [-5.918, 0.233, 17.398], [-11.931, 3.32, 17.164], [-6.174, 3.113, 17.38], [-9.281, 0.176, 18.96], [-2.984, 0.391, 19.254], [-9.044, 3.032, 19.03], [-3.067, 3.246, 19.259], [-12.238, 4.616, 19.791], [-6.027, 4.481, 19.99], [-12.115, 1.807, 19.765], [-6.073, 1.66, 20.027], [-9.157, 4.466, 21.603], [-3.291, 4.761, 21.885], [-9.094, 1.66, 21.629], [-3.118, 1.902, 21.878]]}, "structure_relaxed_in_r2scan": {"lattice_angstrom": [[0.0, 5.676, 0.0], [-12.041, 0.0, 0.0], [5.024, -1.64, 39.411]], "species": ["Cd", "Cd", "Cd", "Cd", "Cd", "Cd", "Cd", "Cd", "Cd", "Cd", "Cd", "Al", "Al", "Al", "As", "As", "As", "As", "As", "As", "Al", "Al", "Al", "Al", "Al", "Al", "As", "As", "As", "Al", "As", "Al", "As", "Al", "As", "Al", "As", "Al", "As", "Al", "As", "Al", "As", "Al", "As", "Al", "As", "Al", "As", "Al", "As", "Al", "As", "Al", "As", "Al", "As", "Al", "As", "Al", "As", "Al", "As", "Al", "As", "Al", "As", "Al", "As", "Al", "As", "As", "As", "As", "Al", "Al", "Al", "Al", "Al", "Al", "As", "As", "As", "As", "As", "As", "Al", "Al", "Al", "Cd", "Cd", "Cd", "Cd", "Cd", "Cd", "Cd", "Cd", "Cd", "Cd", "Cd", "Cd", "Cd", "Cd", "Cd", "Cd", "Cd", "Cd", "Cd", "Cd", "Cd", "Cd", "Cd", "Cd", "Cd", "Cd", "Cd"], "cartesian_positions_angstrom": [[-4.59, 1.844, -16.691], [-11.668, 1.699, -16.564], [-10.693, 4.507, -16.379], [-5.373, 4.657, -16.473], [-2.254, 4.56, -14.865], [-6.586, 2.412, -14.729], [-9.556, 2.26, -14.652], [-2.066, 1.719, -14.703], [-8.187, 5.308, -14.429], [-11.575, 0.271, -13.966], [-4.844, 0.363, -13.877], [-1.988, 2.959, -12.173], [-9.985, 2.814, -11.988], [-5.971, 2.778, -12.011], [-7.971, 4.218, -12.002], [-11.954, 4.263, -11.992], [-4.056, 4.303, -12.012], [-1.997, 1.455, -10.147], [-10.016, 1.37, -10.018], [-5.998, 1.383, -10.004], [-8.001, 5.646, -10.009], [-0.004, 5.673, -10.012], [-3.983, 5.673, -10.002], [-1.998, 2.818, -8.062], [-10.031, 2.834, -8.033], [-6.008, 2.841, -8.024], [-8.02, 4.239, -8.009], [-3.992, 4.248, -8.012], [-0.004, 4.25, -8.016], [0.0, 0.0, -6.021], [-2.007, 1.419, -6.021], [-8.028, 0.0, -6.021], [-10.034, 1.419, -6.021], [-4.014, 0.0, -6.021], [-6.021, 1.419, -6.021], [-10.034, 2.838, -4.014], [0.0, 4.257, -4.014], [-6.021, 2.838, -4.014], [-8.028, 4.257, -4.014], [-2.007, 2.838, -4.014], [-4.014, 4.257, -4.014], [-8.028, 0.0, -2.007], [-10.034, 1.419, -2.007], [-4.014, 0.0, -2.007], [-6.021, 1.419, -2.007], [0.0, 0.0, -2.007], [-2.007, 1.419, -2.007], [-6.021, 2.838, 0.0], [-8.028, 4.257, 0.0], [-2.007, 2.838, 0.0], [-4.014, 4.257, 0.0], [-10.034, 2.838, 0.0], [-12.041, 4.257, 0.0], [-4.014, 0.0, 2.007], [-6.021, 1.419, 2.007], [0.0, 0.0, 2.007], [-2.007, 1.419, 2.007], [-8.028, 0.0, 2.007], [-10.034, 1.419, 2.007], [-2.007, 2.838, 4.014], [-4.014, 4.257, 4.014], [-10.034, 2.838, 4.014], [0.0, 4.257, 4.014], [-6.021, 2.838, 4.014], [-8.028, 4.257, 4.014], [0.0, 0.0, 6.021], [-2.007, 1.419, 6.021], [-8.028, 0.0, 6.021], [-10.034, 1.419, 6.021], [-4.014, 0.0, 6.021], [-6.021, 1.419, 6.021], [-4.029, 4.262, 8.007], [-8.019, 4.262, 8.007], [-12.047, 4.255, 8.006], [-2.016, 2.854, 8.019], [-10.035, 2.856, 8.017], [-6.024, 2.837, 8.047], [-4.032, 5.706, 9.984], [-8.019, 5.712, 9.981], [-12.051, 5.689, 9.99], [-2.017, 1.417, 10.01], [-10.04, 1.417, 10.005], [-6.025, 1.483, 10.125], [-3.963, 4.326, 11.975], [-8.09, 4.325, 11.968], [-0.018, 4.249, 11.962], [-2.028, 2.828, 12.012], [-10.039, 2.834, 12.0], [-6.025, 2.99, 12.147], [-3.366, 0.305, 13.944], [-8.615, 0.417, 13.846], [-11.905, 5.374, 14.347], [-5.997, 1.745, 14.659], [-10.56, 2.35, 14.646], [-1.499, 2.33, 14.678], [-6.009, 4.572, 14.84], [-2.712, 4.53, 16.454], [-9.272, 4.425, 16.323], [-8.483, 1.555, 16.564], [-3.482, 1.68, 16.664], [-12.045, 0.465, 17.19], [-5.912, 0.184, 17.652], [-12.015, 3.293, 17.252], [-6.106, 3.056, 17.576], [-9.403, 0.143, 19.0], [-2.971, 0.269, 19.283], [-8.986, 2.98, 19.121], [-2.94, 3.108, 19.275], [-12.225, 4.518, 20.152], [-5.992, 4.392, 20.283], [-12.156, 1.688, 20.011], [-6.102, 1.569, 20.349], [-9.187, 4.393, 21.693], [-3.141, 4.557, 22.044], [-9.088, 1.578, 21.801], [-3.022, 1.705, 22.144]]}}], "notes_on_the_results": {"notes": ["in cell 1 the two interfaces together are rich in the semiconductor's anions, as the search could choose among a face's endings and add atoms; a real contact with fewer to draw on could have another barrier", "the search could add or remove atoms at the chemical potentials given, as if from a reservoir, and the interface energy includes what that gained; had the two crystals been their only source, with pure elements left over, the same cells would give 0.90 J/m², or less if those elements reacted in turn"]}, "run_times": ["structure search with the learned potential PET-MAD, 3 runs (116 to 165 atoms): 371 to 527 s each on 16 vCPUs (Intel Xeon).", "r²SCAN relaxation in our DFT code, 3 runs (116 to 165 atoms): 192 to 968 s each on 16 vCPUs (AMD EPYC, Intel Xeon).", "r²SCAN single point in our DFT code (123 atoms): 534 s on 16 vCPUs (AMD EPYC).", "r²SCAN single point in our DFT code (165 atoms): 112 s on 60 vCPUs (AMD EPYC).", "r²SCAN single point in our DFT code (116 atoms): 134 s on 16 vCPUs (AMD EPYC)."]}